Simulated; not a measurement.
{"step": "O–H + H′₂ → O–H′ + HH′", "site": "a dangling bond on O, backed by one Si", "place": "1.6 Å into the amorphous SiO₂ from interface 1, monolayer MoS₂ under amorphous SiO₂", "stack": "amorphous SiO₂ on monolayer MoS₂", "series": ["the step X–H + H′₂ → X–H′ + HH′ (X is the site's own atom), at the dangling bonds in a stack of amorphous SiO₂ on monolayer MoS₂"], "model": "The clean cell has 183 atoms and is 12.7 × 11.0 Å in the plane. It repeats 6 Å of monolayer MoS₂ and 16 Å of amorphous SiO₂, with no vacuum. The periodic stack alternates unstrained monolayer MoS₂ with amorphous SiO₂, whose outermost O atoms are 14 Å apart, across van der Waals gaps. The oxide's faces have 2.9 hydroxyl groups per nm². The oxide was melted and quenched alone, between flat walls, on the learned potential NEP89, and then annealed on the learned potential PET-MAD, while a restraint kept the film from polarising along the normal. This one was chosen from 8 that r²SCAN+rVV10 relaxed, by their energies, gaps, built-in fields and odd coordinations. r²SCAN+rVV10 aged it by keeping whichever of 84 local disturbances lowered it, and relaxed its atoms and its period. It is one model of many possible local structures.", "method": "Plane-wave PAW DFT in our DFT code, with waves that fade out about a cutoff of 510 eV and end at 561, the one k-point (¼, ¼, ¼) and 0.01 eV of Gaussian smearing. A model of springs sketched routes for this step, with its possible partners and the sides from which they meet. PET-MAD and another learned potential followed those, and proposed 2 routes. The meta-GGA r²SCAN took a single point at each one's top, and relaxed the ends of each, with all atoms free in a fixed lattice. It ran a climbing-image nudged elastic band of five inner images on 1 of them. The screened hybrid HSE06 then relaxed that route's ends and band again. The values in the double range-separated hybrid HISS are single points on HSE06's structures. The values in the GGA RPBE are single points on r²SCAN's structures. In this stack r²SCAN has rVV10 and HSE06 has D3(BJ), and the others have no dispersion. The periodic images of each stage's fitted dipole are removed by this study's own model of layered dielectrics. In the model that corrects for periodic images, the sheet has its bulk crystal's permittivities over one layer's spacing, and a further 0.6 Å of vacuum, with smoothed edges, parts it from the insulator on each side. That width was fitted to the far atoms' potentials in 58 charged states of such stacks with glasses, and in five with h-BN. Every functional's start, top and end were solved with a search for lower electronic states. This is one step at one site of one model, and another mechanism can be lower. The energies have no vibrations, tunnelling or temperature.", "known_errors": "Against 10 measured activation energies of H₂'s reaction with dangling bonds and of the H's loss, with zero-point terms, HSE06 was 0.35 eV off on average (16% of their size). That missed our marks, but beat predicting no change between like cases. The others' mean misses were: HISS 0.36 eV (17%), r²SCAN 0.39 eV (18%). At the Si and Ge of a channel, its barriers counted from H₂ in the gas were on average 0.33 eV too low (21%), and its energies to free an H atom 0.48 eV too high (18%). Some of the measured barriers count from H₂ dissolved in the oxide, which could move that first error by 0.1 eV (6%) either way. Those are all in Si, SiGe, SiC or SiO₂, and no other material's, passivant's or step's energy was checked. In 162 cases drawn at random, a wider search from another seed found a top over 0.1 eV lower in r²SCAN for 11, by up to 1.05 eV (65% of its barrier). In 124 cases, VASP's r²SCAN barrier on the same structures differed by 0.01 eV on average (0.9%).", "conventions": "The reaction energy is the end's less the start's. Each is this route's own local minimum, with the reactants or the products side by side, and their lowest form can lie well under it. Atoms keep their numbers in the clean stack, but for added ones and the site's own H, which follow those, and z runs across the layers. Each near atom is given in one periodic image, so a bond may cross the cell's edge. An IAO charge is an atom's charge in our DFT code's intrinsic atomic orbitals.", "bonds_in_HSE06": {"broken": ["O95–H184", "H185–H186"], "formed": ["O95–H185", "H184–H186"]}, "barrier_eV": {"HSE06": 2.1, "HISS": 2.32, "r²SCAN": 1.98, "RPBE": 2.07}, "reverse_barrier_eV": {"HSE06": 2.1, "HISS": 2.31, "r²SCAN": 1.98, "RPBE": 2.07}, "reaction_energy_eV": {"HSE06": 0.0, "HISS": 0.0, "r²SCAN": 0.0, "RPBE": 0.0}, "eV over the neutral passivated site alone and H₂ in the gas": {"start": {"HSE06": -0.17, "HISS": -0.05, "r²SCAN": -0.11, "RPBE": 0.03}, "top": {"HSE06": 1.93, "HISS": 2.26, "r²SCAN": 1.87, "RPBE": 2.1}, "end": {"HSE06": -0.17, "HISS": -0.05, "r²SCAN": -0.11, "RPBE": 0.03}}, "agreement_of_the_functionals": {"spread_of_the_barrier": "0.34 eV, or 16% of HSE06's barrier", "all_give_the_reaction_energy_one_sign": true}, "paths": {"HSE06": {"distance_along_it_angstrom": [0.0, 2.61, 5.81, 9.67, 12.94, 15.67, 19.01], "uncorrected_energy_eV": [0.0, 0.18, 0.1, 2.1, 0.11, 0.08, 0.0], "lengths_angstrom": {"O95–H184": [0.97, 0.96, 0.97, 2.17, 3.21, 4.08, 4.57], "O95–H185": [4.64, 4.17, 3.26, 1.22, 0.96, 0.97, 0.97], "H184–H186": [3.85, 3.58, 3.05, 0.96, 0.75, 0.75, 0.75], "H185–H186": [0.75, 0.75, 0.74, 1.04, 2.44, 4.84, 3.89]}}, "r²SCAN": {"distance_along_it_angstrom": [0.0, 2.54, 5.92, 9.18, 12.42, 15.0, 17.4], "uncorrected_energy_eV": [0.0, 0.1, 0.73, 1.98, 0.09, 0.07, 0.0], "lengths_angstrom": {"O95–H184": [0.97, 0.96, 1.05, 2.19, 2.99, 3.52, 3.39], "O95–H185": [3.26, 3.02, 2.93, 1.25, 0.96, 0.97, 0.97], "H184–H186": [3.01, 2.19, 2.63, 0.97, 0.74, 0.75, 0.75], "H185–H186": [0.75, 0.75, 0.74, 1.01, 2.31, 4.39, 2.85]}}}, "hydrogen's_vibrations_in_r²SCAN": {"moving_atoms_with_all_others_held": ["H184", "H185", "H186"], "harmonic_modes_per_cm": {"start": [50, 91, 138, 152, 260, 530, 973, 3498, 4369], "top": ["1532i", 254, 1090, 1114, 1186, 1238, 1491, 1674, 2148], "end": [51, 84, 134, 151, 246, 530, 974, 3498, 4373]}, "zero_point_energy_to_add_eV": {"barrier": {"H": 0.008, "D": 0.006}, "reverse_barrier": {"H": 0.01, "D": 0.007}, "reaction_energy": {"H": -0.001, "D": -0.001}}}, "rates": {"about": "Estimates as (kT/h) exp(−barrier/kT), with any zero-point term above, and with no entropy or tunnelling. They are for atoms that already lie as at that end, so the supply of a reactant isn't in them. A barrier under 0.15 eV has none, nor has a path with no top between its ends, or an end that is held or that lies over a dip. The isotope ratio is from the harmonic partition functions of the modes above. An error of 0.1 eV is a factor of 18 at 125 °C, and of 6 at 400 °C.", "forward at 125 °C": {"log10_per_second": {"HSE06": -13.8, "HISS": -16.5, "r²SCAN": -12.2, "RPBE": -13.4}, "spread_in_decades": 4.3, "rate_over_that_with_D_for_every_moving_H": 3.0}, "forward at 400 °C": {"log10_per_second": {"HSE06": -2.6, "HISS": -4.3, "r²SCAN": -1.7, "RPBE": -2.4}, "spread_in_decades": 2.6, "rate_over_that_with_D_for_every_moving_H": 2.7}, "reverse at 125 °C": {"log10_per_second": {"HSE06": -13.8, "HISS": -16.4, "r²SCAN": -12.3, "RPBE": -13.4}, "spread_in_decades": 4.1, "rate_over_that_with_D_for_every_moving_H": 3.0}, "reverse at 400 °C": {"log10_per_second": {"HSE06": -2.7, "HISS": -4.2, "r²SCAN": -1.8, "RPBE": -2.4}, "spread_in_decades": 2.4, "rate_over_that_with_D_for_every_moving_H": 2.7}}, "electrons_in_HSE06": {"gap of monolayer MoS₂, eV": 2.12, "start": {"iao_charges": {"H184": 0.41, "H185": 0.01, "H186": -0.01, "O95": -0.87}}, "top": {"iao_charges": {"H184": 0.24, "H185": 0.29, "H186": -0.12, "O95": -0.79}, "localised orbitals over the valence edge of monolayer MoS₂": [{"eV": -2.19, "spin": "both", "filling": 1.0, "largest_shares": {"O93": 0.15, "H186": 0.12, "O95": 0.05, "S10": 0.04}}]}, "end": {"iao_charges": {"H184": -0.01, "H185": 0.41, "H186": 0.01, "O95": -0.87}}}, "ends_in_HSE06": {"start": [{"atom": "H184", "bonds_angstrom": {"O95": 0.97}}, {"atom": "H185", "bonds_angstrom": {"H186": 0.748}}, {"atom": "H186", "bonds_angstrom": {"H185": 0.748}}, {"atom": "O95", "bonds_angstrom": {"H184": 0.97, "Si87": 1.612}, "bond_angles_degrees": [115.9]}], "end": [{"atom": "H184", "bonds_angstrom": {"H186": 0.748}}, {"atom": "H185", "bonds_angstrom": {"O95": 0.97}}, {"atom": "H186", "bonds_angstrom": {"H184": 0.748}}, {"atom": "O95", "bonds_angstrom": {"H185": 0.97, "Si87": 1.612}, "bond_angles_degrees": [115.9]}]}, "near_atoms_in_HSE06_angstrom": {"start": {"H186": [2.16, -1.21, -0.85], "H184": [-1.61, -0.51, -0.53], "H185": [2.15, -1.4, -0.13], "H177": [0.2, -1.93, -0.63], "O95": [-2.15, 0.3, -0.5], "O93": [-0.71, -2.13, -0.38], "O100": [-0.63, 1.94, 2.18], "Si87": [-3.41, 0.27, 0.5], "Si60": [-0.95, -3.52, 0.43], "O166": [-3.09, 1.04, 1.88], "S15": [0.14, -0.48, -3.62], "O156": [0.19, -3.68, 1.55], "O163": [-0.66, 3.59, -1.14], "Si49": [-2.13, 1.9, 2.81], "O126": [-3.82, -1.24, 0.92], "O128": [2.54, -2.77, 2.22], "O152": [-2.46, -3.48, 0.99], "H178": [-1.03, 2.79, -0.78], "S46": [-3.03, -0.49, -3.63], "O127": [-4.64, 1.04, -0.23], "S27": [3.32, -0.48, -3.63], "S13": [1.73, -3.24, -3.63], "O101": [4.54, -1.16, 2.52]}, "top, those over 0.1 Å from the start": {"H186": [0.0, 0.0, 0.0], "H184": [-0.22, -0.92, -0.14], "H185": [-1.01, 0.17, -0.18], "H177": [-1.84, -1.08, -0.57], "O95": [-2.17, -0.04, -0.47], "O93": [-0.88, -2.02, -0.43], "Si60": [-1.0, -3.37, 0.41], "O166": [-2.97, 1.05, 1.8], "S15": [0.24, -0.54, -3.61], "O156": [0.2, -3.5, 1.5], "O163": [-0.77, 3.67, -1.02], "O126": [-3.93, -1.25, 1.04], "O128": [2.57, -2.67, 2.2], "H178": [-1.59, 3.82, -1.49], "S46": [-2.94, -0.54, -3.62], "S27": [3.41, -0.54, -3.61], "S13": [1.82, -3.29, -3.61], "O101": [4.75, -1.25, 2.42]}, "end, those over 0.1 Å from the start": {"H186": [2.15, -1.38, -0.12], "H184": [2.16, -1.18, -0.84], "H185": [-1.61, -0.49, -0.53]}}, "other_routes_in_r²SCAN": ["Its start relaxed to quite another structure."], "run_times": ["r²SCAN relaxation in our DFT code (183 atoms): 63 s on 16 vCPUs (AMD EPYC).", "r²SCAN single point with a search for lower states in our DFT code, 4 runs (183 to 185 atoms): 199 to 704 s each on 16 vCPUs (AMD EPYC, AMD EPYC 9755, Intel Xeon).", "sketches of the reaction's routes from a model of springs: 3 s on 2 vCPUs (Intel Xeon).", "searches for saddles and their ends with a learned potential, and not DFT (185 atoms): 52 s on one shared H100.", "r²SCAN single point in our DFT code, 2 runs (185 atoms): 25 to 45 s each on 16 vCPUs (AMD EPYC, Intel Xeon 6975P-C).", "r²SCAN relaxation of a reaction's end in our DFT code, 4 runs (185 atoms): 156 to 484 s each on 16 vCPUs (Intel Xeon).", "search of the reaction's routes with the learned potential PET-MAD (185 atoms): 854 s on 16 vCPUs (AMD EPYC).", "r²SCAN elastic band in our DFT code (185 atoms): 1,944 s on 16 vCPUs (AMD EPYC).", "HSE06 relaxation in our DFT code (183 atoms): 453 s on 16 vCPUs (AMD EPYC).", "HSE06 single point with a search for lower states in our DFT code (183 atoms): 909 s on 16 vCPUs (AMD EPYC).", "HSE06 relaxation of a reaction's end in our DFT code, 2 runs (185 atoms): 817 to 2,958 s each on 16 vCPUs (AMD EPYC, Intel Xeon).", "HSE06 elastic band in our DFT code (185 atoms): 22,950 s on 16 vCPUs (Intel Xeon).", "HSE06 single point with a search for lower states in our DFT code, 3 runs (185 atoms): 35 to 36 s each on one H100.", "HISS single point with a search for lower states in our DFT code, 3 runs (185 atoms): 56 to 57 s each on one H100.", "HISS single point with a search for lower states in our DFT code (183 atoms): 1,029 s on 16 vCPUs (AMD EPYC).", "RPBE single point with a search for lower states in our DFT code, 4 runs (183 to 185 atoms): 78 to 159 s each on 16 vCPUs (AMD EPYC 9755, AMD EPYC 9R45, Intel Xeon).", "r²SCAN displacements of hydrogen in our DFT code, 3 runs (185 atoms): 285 to 801 s each on 16 vCPUs (AMD EPYC, AMD EPYC 9755)."]}